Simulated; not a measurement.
{"formula": "ZnGa5Al2", "space_group": "P-1", "property": "orbital make-up of the electronic states", "method": {"name": "r²SCAN, with Löwdin's projections of the states", "program": "our DFT code", "known_error": "In our tests on 61 crystals, our DFT code and VASP agreed within 0.05 eV on a centre and 1 point on a share nine times in ten, but another choice of orbitals often changes a share by 10 to 60% of itself, and typically moves a centre by 0.1 eV, or by 0.3 for an early metal's d and 0.7 for a metal's p."}, "notes": ["Our DFT code projects the states on free atoms' orbitals, made orthogonal by Löwdin's method, and our own script averages over energy, so counts and shares are approximate.", "A shell's centre is the mean energy of the middle 80% of its filled states, over all its element's atoms, and its marks are the means around their 10% and 90% points. Its count includes its share of the bonds, so a formally empty shell has one too.", "In our tests against measurement (in arXiv:1505.05245 and arXiv:2007.11150), r²SCAN put the d states of Zn and Cd 1.6 to 3.2 eV too high.", "Energies are from the Fermi level, and states are counted down to −17 eV. A shell may have gaps between its marks, so its centre is a mean and needn't be a level. Weight in a distant band can pull a mark far out, and the centre too.", "Densities of states are of both spins, and are converged to about 5%, except beside narrow peaks and in dips. Those at the Fermi level are averaged over about 0.1 eV, so beside a steep edge they take in its tail.", "The rest of the states lies in shells that aren't named, such as most elements' outer s, or in no orbital, as between the atoms. Most metals' empty p shells aren't projected on, so their neighbours' counts and shares take in part of that weight."], "caution": "The crystal's structure or ground state is in some doubt; see the notes after the results.", "structure": {"cell": {"a": 5.614, "b": 5.599, "c": 5.618, "alpha": 63.93, "beta": 62.23, "gamma": 63.84}, "sites": [["Zn", "1a", 0, 0, 0], ["Ga", "1b", 0, 0, 0.5], ["Ga", "1c", 0, 0.5, 0], ["Ga", "1d", 0.5, 0, 0], ["Ga", "1g", 0, 0.5, 0.5], ["Ga", "1h", 0.5, 0.5, 0.5], ["Al", "1e", 0.5, 0.5, 0], ["Al", "1f", 0.5, 0, 0.5]], "relaxed_in": "r²SCAN", "starting_structure": "a calculated one from the Alexandria database"}, "values": {"filled_shells": {"Zn 3d": {"electrons_per_atom": 9.9, "centre_eV": -7.85, "lower_mark_eV": -8.1, "upper_mark_eV": -7.4}, "Ga 4s": {"electrons_per_atom": 1.2, "centre_eV": -5.59, "lower_mark_eV": -10.5, "upper_mark_eV": -1.0}, "Ga 4p": {"electrons_per_atom": 2.0, "centre_eV": -4.55, "lower_mark_eV": -9.5, "upper_mark_eV": -0.9}, "Al 3p": {"electrons_per_atom": 1.9, "centre_eV": -4.85, "lower_mark_eV": -9.8, "upper_mark_eV": -1.0}}, "states_at_the_fermi_level_per_eV_per_atom": 0.33, "mean_states_per_eV_per_atom_in_ranges_from_the_fermi_level": {"−1.5 to 0 eV": 0.33, "−0.3 to 0 eV": 0.32, "0 to 0.3 eV": 0.34, "0 to 1.5 eV": 0.37}, "shares_at_the_fermi_level_percent": {"Ga 4p": 43, "Ga 4s": 21, "Al 3p": 15, "the rest": 21}, "states_at_the_fermi_level_per_eV_per_atom_of_its_element": {"Zn 3d": 0.012, "Ga 4s": 0.11, "Ga 4p": 0.23, "Al 3p": 0.19}}, "ground_state": {"method": "r²SCAN", "program": "our DFT code", "energy_above_hull_meV_per_atom": 117, "magnetic_order": "none"}, "notes_on_the_results": {"notes": ["Within 1.5 eV of the Fermi level the density of states, per eV and atom and averaged over about 0.1 eV, is highest (0.40) at +0.80 eV. Within 1.5 eV of the Fermi level it is lowest (0.32) at the lower end of that range.", "The remaining notes are on the crystal's structure and ground state.", "Started from a learned potential's guess instead, DFT relaxes the crystal into another form, with space group C2/m and 17.40 Å³ per atom, which is 5 meV per atom lower, and which the energy above the hull doesn't count."]}, "run_times": {"this_property": ["Our DFT code, r²SCAN single point with density of states (8 atoms, 8×8×8 k-mesh, 14×14×14 k-mesh for the density of states): 43 s on 16 vCPUs (AMD EPYC)."]}}